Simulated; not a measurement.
{"formula": "SrY2Ni4Ga2", "space_group": "C2/m", "property": "Bader charges", "method": {"name": "r²SCAN, with Bader's analysis of the density", "program": "our DFT code", "known_error": "In our tests on over 100 crystals, our DFT code's and VASP's mean charges of an element differed by 0.01 e in the median, and by about 0.3 e at most, in perchlorates, where our DFT code's match a calculation with all the electrons."}, "notes": ["Sites are numbered by element in the order of the structure's list, and are given only where an element's atoms differ by 0.05 e or more.", "A Bader charge is not an oxidation state: in a salt it's usually smaller, and in an alloy it also counts how the atoms share the space.", "Our own script averages the atoms' charges, and gives any maximum of the density on a bond between two like atoms of a non-metal or metalloid to those atoms.", "Electrons between the atoms, as in an electride, count as an atom's unless the density has a maximum there."], "structure": {"cell": {"a": 10.343, "b": 4.09, "c": 7.998, "beta": 99.28}, "sites": [["Sr", "2a", 0, 0, 0], ["Y", "4i", 0.3779, 0, 0.6159], ["Ni", "4i", 0.0904, 0, 0.6257], ["Ni", "4i", 0.2577, 0, 0.9109], ["Ga", "4i", 0.3179, 0, 0.224]], "relaxed_in": "r²SCAN", "starting_structure": "a calculated one from the Open Quantum Materials Database"}, "values": {"mean_charges_e": {"Sr": 1.29, "Y": 1.56, "Ni": -0.87, "Ga": -0.45}, "charges_of_unlike_sites_e": {"Ni1": -1.06, "Ni2": -0.69}, "mean_basin_volumes_Å3": {"Sr": 18.8, "Y": 16.8, "Ni": 18.6, "Ga": 20.0}}, "ground_state": {"method": "r²SCAN", "program": "our DFT code", "energy_above_hull_meV_per_atom": 39, "magnetic_order": "none"}, "run_times": {"this_property": ["Our DFT code, r²SCAN single point with Bader charges (9 atoms, 576 k-points): 22 s on 16 vCPUs (AMD EPYC)."]}}